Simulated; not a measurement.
{"material": "amorphous Si₇₂Ba₁₉Mg₉ oxynitride with 59% N", "nominal_atomic_percent": {"Ba": 8.16, "Mg": 3.87, "N": 33.66, "O": 23.39, "Si": 30.93}, "how_its_cells_were_made": "The learned potential PET-MAD-S 1.6 cooled 6 melts of about 101 atoms (starting temperature 3400 to 4200 K) at 76 to 93 K/ps, with its pressure corrected to DFT's, to 45% of their starting temperature, and then to 300 K in a few ps. VASP, in r²SCAN+rVV10 without spin, then relaxed each glass's atoms and volume at 0 K. Springs kept the hot anions from pairing. So fast a quench leaves more disorder than a real glass has, and the composition may really crystallise or unmix.", "cell": "Number 5 of 6. One cell's values scatter about the glass's.", "atoms_in_the_cell": {"Ba": 8, "Mg": 4, "N": 34, "O": 23, "Si": 31}, "structure": {"method": "A learned potential's quench, last relaxed in r²SCAN+rVV10 by our DFT code.", "cubic_cell_side_angstrom": 11.122, "positions_angstrom": {"Ba": [[2.07, 8.36, 8.26], [5.84, 9.01, 9.38], [2.04, 2.92, 0.73], [1.3, 9.6, 3.63], [10.0, 7.28, 10.81], [5.8, 0.63, 1.93], [5.25, 7.65, 2.58], [9.05, 8.88, 6.51]], "Mg": [[3.39, 0.5, 8.99], [6.98, 4.46, 10.06], [1.59, 3.39, 4.16], [9.54, 3.01, 5.61]], "N": [[5.49, 5.87, 9.77], [9.93, 4.13, 7.4], [0.44, 4.07, 2.72], [1.19, 6.37, 1.11], [1.67, 4.26, 8.01], [2.59, 7.6, 5.57], [1.67, 10.89, 9.51], [4.44, 0.56, 5.01], [10.25, 2.26, 1.04], [1.09, 0.24, 1.28], [6.24, 2.58, 3.81], [4.57, 4.15, 7.69], [0.56, 3.06, 5.76], [10.4, 10.79, 10.19], [11.12, 1.55, 7.99], [7.61, 0.5, 10.89], [9.53, 10.39, 1.4], [8.04, 4.4, 5.35], [5.17, 3.02, 0.72], [6.78, 10.38, 6.27], [10.5, 1.3, 3.33], [6.99, 4.71, 7.9], [8.98, 2.62, 9.6], [6.22, 2.05, 6.57], [2.76, 1.89, 7.23], [4.88, 7.09, 7.35], [9.66, 6.11, 2.07], [0.0, 3.88, 10.03], [6.78, 4.96, 2.49], [3.43, 7.65, 10.73], [8.85, 1.13, 5.71], [3.97, 10.44, 7.23], [6.28, 2.52, 9.33], [8.79, 3.55, 2.95]], "O": [[7.31, 9.01, 2.39], [4.65, 0.62, 10.54], [4.11, 4.24, 2.92], [0.66, 6.78, 3.72], [3.52, 2.6, 9.55], [7.93, 0.68, 8.18], [0.62, 6.48, 9.16], [9.56, 9.95, 4.05], [4.06, 3.24, 5.2], [4.93, 8.77, 5.15], [2.75, 5.03, 10.23], [8.67, 6.62, 7.13], [1.04, 8.86, 0.15], [0.48, 5.88, 6.1], [11.06, 9.93, 7.59], [2.83, 8.45, 2.13], [7.93, 0.32, 3.23], [8.53, 4.41, 0.32], [1.62, 0.43, 5.73], [8.23, 9.06, 10.31], [2.44, 5.05, 4.66], [4.8, 6.07, 4.82], [4.59, 5.64, 1.03]], "Si": [[1.09, 1.74, 6.68], [5.3, 4.34, 1.75], [10.32, 2.97, 8.63], [0.89, 10.47, 10.96], [1.24, 5.07, 9.51], [4.25, 7.38, 5.83], [10.62, 0.65, 1.63], [10.29, 2.93, 2.64], [4.03, 4.69, 4.46], [3.14, 3.35, 8.08], [7.44, 0.76, 6.61], [6.05, 3.25, 7.75], [0.13, 11.06, 8.72], [0.2, 5.83, 2.35], [8.84, 10.45, 10.88], [0.43, 4.44, 6.81], [7.37, 3.82, 3.91], [5.17, 10.23, 5.95], [8.47, 4.96, 1.98], [3.23, 0.53, 6.27], [5.31, 2.1, 5.08], [8.34, 5.1, 6.86], [2.17, 7.75, 0.8], [5.41, 5.68, 8.09], [4.04, 6.1, 10.65], [9.23, 0.53, 4.24], [4.96, 2.21, 10.4], [9.74, 3.31, 10.95], [7.69, 1.47, 9.57], [8.52, 9.97, 2.68], [1.57, 6.44, 5.02]]}}, "density": {"method": "The volume that VASP's r²SCAN+rVV10 gave after the learned potential's quench.", "known_error": "It was 4% from the measured density (root mean square) in 45 oxide glasses and dense films.", "g_per_cm3": 3.51}, "thermal_conductivity": {"method": "Calculated by the harmonic theory of Allen and Feldman, in r²SCAN+rVV10 without spin, by our plane-wave PAW DFT code. That relaxed the cell's atoms again at its volume, to 0.003 eV/Å, and found its force constants by perturbation theory, at 500 eV and Γ. They were interpolated to 4×4×4 wavevectors, with the long-ranged forces of the Born charges. A mode's diffusivity sums its couplings to the others by the heat flux, and we gave that sum's delta function a Gaussian's standard deviation of 1.5 meV, which is four spacings of the lower half of the modes. The modes have Bose–Einstein statistics, and the structure is frozen at every temperature. Anharmonicity, the long free paths of sound waves, any electrons' heat and a film's interfaces are left out.", "known_error": "It usually reads low, and it failed its check on films. For about 55 bulk oxide glasses at room temperature, it gave a median 0.8 of the measured value, and 0.65 to 1.1 for eight in ten. About a quarter of those were measured as diffusivities, which we multiplied by our own heat capacities. For 19 oxide and nitride films the median was 0.8 too, but that range was 0.5 to 1.6, and it predicted the changes between one laboratory's films no better than assuming none. In–Zn and In–Ga–Zn oxides read 0.45 to 0.75, and no oxide of Hf or Zr could be checked. Other temperatures are nearly unchecked, and the cold values can be much lower still, as Si₃N₄'s was at 100 K.", "at_300_k_w_per_m_k": 0.759, "along_x_y_and_z_at_300_k_w_per_m_k": [0.803, 0.621, 0.852], "by_temperature_w_per_m_k": {"100 K": 0.324, "150 K": 0.484, "200 K": 0.603, "250 K": 0.692, "300 K": 0.759, "400 K": 0.849, "500 K": 0.904, "600 K": 0.939}}, "dielectric_response": {"method": "Perturbation theory in r²SCAN+rVV10 by our DFT code, on a shifted 2×2×2 mesh, with the ions' part from the harmonic modes at Γ. One soft mode can dominate that part in a cell.", "known_error": "These weren't themselves checked against measurements. In 356 oxide cells both constants were a median 2% above those of a method in VASP, whose static constant erred by about 25% against measured oxides. That one was 1.6 to 1.8 times too high for five of nine films with much La or Zr, and only 0.4 to 0.6 of the four highest measured constants, those of Nb₂O₅, SrTa₂O₆, LaLuO₃ and a bismuth borate.", "electronic_dielectric_constant": 3.41, "static_dielectric_constant": 10.0, "mean_born_charges_e": {"Ba": 2.72, "Mg": 1.97, "N": -2.31, "O": -2.0, "Si": 3.07}}, "run_times": ["r²SCAN+rVV10 relaxation, perturbation theory with a field and Allen–Feldman sums in our DFT code (100 atoms): 477 s on 16 vCPUs (AMD EPYC)."]}